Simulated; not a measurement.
{"formula": "CuNiS2", "space_group": "P-4m2", "property": "orbital make-up of the electronic states", "method": {"name": "r²SCAN, with Löwdin's projections of the states", "program": "our DFT code", "known_error": "In our tests on 61 crystals, our DFT code and VASP agreed within 0.05 eV on a centre and 1 point on a share nine times in ten, but another choice of orbitals often changes a share by 10 to 60% of itself, and typically moves a centre by 0.1 eV, or by 0.3 for an early metal's d and 0.7 for a metal's p."}, "notes": ["Our DFT code projects the states on free atoms' orbitals, made orthogonal by Löwdin's method, and our own script averages over energy, so counts and shares are approximate.", "A shell's centre is the mean energy of the middle 80% of its filled states, over all its element's atoms, and its marks are the means around their 10% and 90% points. Its count includes its share of the bonds, so a formally empty shell has one too.", "Energies are from the Fermi level, and states are counted down to −12 eV, or −17 for S 3p. A shell may have gaps between its marks, so its centre is a mean and needn't be a level. Weight in a distant band can pull a mark far out, and the centre too.", "Densities of states are of both spins, and are converged to about 5%, except beside narrow peaks and in dips. Those at the Fermi level are averaged over about 0.1 eV, so beside a steep edge they take in its tail.", "The rest of the states lies in shells that aren't named, such as most elements' outer s, or in no orbital, as between the atoms. Most metals' empty p shells aren't projected on, so their neighbours' counts and shares take in part of that weight.", "The remaining notes are on the crystal's structure and ground state.", "Without a U, r²SCAN can turn an insulating sulfide or selenide with moments into a metal, as r²SCAN did GaV₄S₈ in our tests, though most such metals had no gap in HSE06 either.", "r²SCAN can give a metal moments that are too large, or that the real one lacks, and can choose the wrong order."], "caution": "The crystal's structure or ground state is in some doubt; see the notes after the results.", "structure": {"cell": {"a": 3.628, "c": 5.108}, "sites": [["Cu", "1a", 0, 0, 0], ["Ni", "1c", 0.5, 0.5, 0.5], ["S", "2g", 0, 0.5, 0.2608]], "relaxed_in": "r²SCAN", "starting_structure": "a calculated one from the Alexandria database"}, "values": {"filled_shells": {"Cu 3d": {"electrons_per_atom": 9.6, "centre_eV": -2.63, "lower_mark_eV": -4.5, "upper_mark_eV": -1.1}, "Ni 3d": {"electrons_per_atom": 8.5, "centre_eV": -2.6, "lower_mark_eV": -4.8, "upper_mark_eV": -0.8}, "S 3p": {"electrons_per_atom": 4.8, "centre_eV": -4.01, "lower_mark_eV": -5.8, "upper_mark_eV": -0.7}}, "states_at_the_fermi_level_per_eV_per_atom": 0.66, "mean_states_per_eV_per_atom_in_ranges_from_the_fermi_level": {"−1.5 to 0 eV": 0.9, "−0.3 to 0 eV": 0.71, "0 to 0.3 eV": 0.61, "0 to 1.5 eV": 0.49}, "shares_at_the_fermi_level_percent": {"S 3p": 43, "Ni 3d": 37, "Cu 3d": 16, "the rest": 5}, "states_at_the_fermi_level_per_eV_per_atom_of_its_element": {"Cu 3d": 0.41, "Ni 3d": 0.96, "S 3p": 0.56}}, "ground_state": {"method": "r²SCAN", "program": "our DFT code", "energy_above_hull_meV_per_atom": 32, "magnetic_order": "antiferromagnetic"}, "notes_on_the_results": {"notes": ["Within 1.5 eV of the Fermi level the density of states, per eV and atom and averaged over about 0.1 eV, is highest (1.12) at −0.75 eV. It stays above half of that from −2.93 to +0.28 eV, which reaches beyond those 1.5 eV. Within 1.5 eV of the Fermi level it is lowest (0.11) at the upper end of that range.", "The remaining notes are on the crystal's structure and ground state.", "Another structure of this formula, one from Alexandria in space group Cmc2_1, lies 12 meV per atom below the crystal."]}, "run_times": {"this_property": ["Our DFT code, r²SCAN single point with density of states (16 atoms, 7×7×7 k-mesh, 13×13×13 k-mesh for the density of states, spin-polarised): 1.7 min on 16 vCPUs (Intel Xeon)."]}}